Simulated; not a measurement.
{"formula": "AgZn4", "space_group": "Immm", "property": "orbital make-up of the electronic states", "method": {"name": "r²SCAN, with Löwdin's projections of the states", "program": "our DFT code", "known_error": "In our tests on 61 crystals, our DFT code and VASP agreed within 0.05 eV on a centre and 1 point on a share nine times in ten, but another choice of orbitals often changes a share by 10 to 60% of itself, and typically moves a centre by 0.1 eV, or by 0.3 for an early metal's d and 0.7 for a metal's p."}, "notes": ["Our DFT code projects the states on free atoms' orbitals, made orthogonal by Löwdin's method, and our own script averages over energy, so counts and shares are approximate.", "A shell's centre is the mean energy of the middle 80% of its filled states, over all its element's atoms, and its marks are the means around their 10% and 90% points. Its count includes its share of the bonds, so a formally empty shell has one too.", "In our tests against measurement (in arXiv:1505.05245 and arXiv:2007.11150), r²SCAN put the d states of Zn and Cd 1.6 to 3.2 eV too high.", "Energies are from the Fermi level, and states are counted down to −12 eV, or −17 for Zn 3d. A shell may have gaps between its marks, so its centre is a mean and needn't be a level. Weight in a distant band can pull a mark far out, and the centre too.", "Densities of states are of both spins, and are converged to about 5%, except beside narrow peaks and in dips. Those at the Fermi level are averaged over about 0.1 eV, so beside a steep edge they take in its tail."], "caution": "Some of these results are doubtful; see the notes after them.", "values": {"filled_shells": {"Ag 4d": {"electrons_per_atom": 9.9, "centre_eV": -5.62, "lower_mark_eV": -7.1, "upper_mark_eV": -4.6}, "Zn 3d": {"electrons_per_atom": 10.0, "centre_eV": -7.89, "lower_mark_eV": -8.5, "upper_mark_eV": -7.3}}, "states_at_the_fermi_level_per_eV_per_atom": 0.25, "mean_states_per_eV_per_atom_in_ranges_from_the_fermi_level": {"−1.5 to 0 eV": 0.26, "−0.3 to 0 eV": 0.24, "0 to 0.3 eV": 0.25, "0 to 1.5 eV": 0.26}, "shares_at_the_fermi_level_percent": {"Ag 4d": 3, "Zn 3d": 2, "the rest": 96}, "states_at_the_fermi_level_per_eV_per_atom_of_its_element": {"Ag 4d": 0.032, "Zn 3d": 0.006}}, "structure": {"cell": {"a": 2.922, "b": 3.766, "c": 13.466}, "sites": [["Ag", "2a", 0, 0, 0], ["Zn", "4i", 0, 0, 0.2018], ["Zn", "4i", 0, 0, 0.3961]], "relaxed_in": "r²SCAN", "starting_structure": "a calculated one from the Alexandria database"}, "ground_state": {"method": "r²SCAN", "program": "our DFT code", "energy_above_hull_meV_per_atom": 39, "magnetic_order": "none"}, "notes_on_the_results": {"notes": ["Within 1.5 eV of the Fermi level the density of states, per eV and atom and averaged over about 0.1 eV, is highest (0.31) at +1.35 eV. Within 1.5 eV of the Fermi level it is lowest (0.22) at +0.45 eV.", "The rest of the states lies in shells that aren't named, such as most elements' outer s, or in no orbital, as between the atoms. At the Fermi level it is so large that the named shells are a poor description. Most metals' empty p shells aren't projected on, so their neighbours' counts and shares take in part of that weight."]}, "run_times": {"this_property": ["Our DFT code, r²SCAN single point with density of states (5 atoms, 12×12×12 k-mesh, 23×23×23 k-mesh for the density of states): 37 s on 16 vCPUs (AMD EPYC)."]}}